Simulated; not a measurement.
{"formula": "KInCl2", "space_group": "P4/mmm", "property": "spin–orbit splittings at the band edges", "method": {"name": "r²SCAN with spin–orbit coupling", "program": "dft", "known_error": "In our tests on 11 semiconductors with no atom heavier than tellurium, r²SCAN's split-off energies were typically 5% under the measured ones (in Carrier and Wei, arXiv:cond-mat/0403409), while its gaps are usually too narrow, and its spin splittings have had only one test against measurement (Sakano et al., arXiv:1205.3005)."}, "notes": ["The bands, and so the gap, were made self-consistent with spin–orbit coupling, with no atom moved.", "The crystal has an inversion, which with time reversal keeps every level twofold, so no band's spins are split.", "The remaining notes are on the crystal's structure and ground state.", "The gap of a halide in r²SCAN+rVV10 is typically 25 to 35% too narrow, by our tests."], "caution": "The crystal's structure or ground state is in some doubt; see the notes after the results.", "values": {"r²SCAN_gap_without_the_coupling_eV": 1.82, "r²SCAN_gap_with_the_coupling_eV": 1.78, "valence_top_at": "R", "conduction_bottom_at": "R", "valence_spin_splitting_meV": 0, "valence_spin_splitting_coefficient_α_eV_Å": 0, "conduction_spin_splitting_meV": 0, "conduction_spin_splitting_coefficient_α_eV_Å": 0}, "structure": {"cell": {"a": 4.44, "c": 6.266}, "sites": [["K", "1a", 0, 0, 0], ["In", "1d", 0.5, 0.5, 0.5], ["Cl", "1b", 0, 0, 0.5], ["Cl", "1c", 0.5, 0.5, 0]], "relaxed_in": "r²SCAN+rVV10", "starting_structure": "a calculated one from the Alexandria database"}, "ground_state": {"method": "r²SCAN+rVV10", "program": "dft", "energy_above_hull_meV_per_atom": 76, "magnetic_order": "none"}, "notes_on_the_results": {"notes": ["Without the coupling, neither edge is a threefold level that lies clear of the other bands, so no split-off energy is given.", "The remaining notes are on the crystal's structure and ground state.", "Another structure of this formula, one from Alexandria in space group P4/nmm, lies 9 meV per atom below the crystal."]}, "run_times": {"this_property": ["r²SCAN single point, 2 runs (4 atoms): 6 s (72 k-points) and 8 s (294 k-points) on 4 vCPUs (Intel Xeon).", "r²SCAN single point with band energies, 2 runs (4 atoms, 72 k-points): 5 s (bands at 14 k-points) and 9 s (bands at 64 k-points) on 4 vCPUs (Intel Xeon).", "r²SCAN+SOC single point with band energies (4 atoms, 72 k-points, with a search for the band edges over many further k-points): 5 s on 16 vCPUs (Intel Xeon).", "Together these used 3.2 vCPU-minutes."]}}